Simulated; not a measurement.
{"formula": "K3BiCd2O6", "space_group": "C2/m", "property": "band gap", "method": {"name": "HSE06, without phonons or spin–orbit coupling, but for the values that name the coupling", "program": "dft", "known_error": "In our tests on 31 oxides and halides of Zn, Cd, Ga, In, Ge, Sn or Sb, HSE06's gap was nearly always narrower than the measured one, by 0.55 eV on average."}, "notes": ["HSE06's band edges were sought on its k-mesh, at points where the ground state's bands lie at or near their edges, and where its own levels pointed to a narrower gap. So a place that symmetry doesn't fix is usually taken from those bands, and is only rough.", "The change that spin–orbit coupling makes to the gap is from HSE06 made self-consistent with it.", "Coordinates of k are in the reciprocal axes of the conventional cell."], "structure": {"cell": {"a": 5.889, "b": 10.199, "c": 6.398, "beta": 107.76}, "sites": [["K", "2a", 0, 0, 0], ["K", "4g", 0, 0.3244, 0], ["Bi", "2d", 0, 0.5, 0.5], ["Cd", "4h", 0, 0.166, 0.5], ["O", "4i", 0.2609, 0, 0.6949], ["O", "8j", 0.2172, 0.3472, 0.6915]], "relaxed_in": "r²SCAN", "starting_structure": "a calculated one from the Alexandria database"}, "values": {"band_gap_eV": 2.54, "gap_type": "indirect", "valence_top_at": "near k = (0.63, 0, 0.01)", "conduction_bottom_at": "Γ", "least_direct_gap_eV": 2.68, "least_direct_gap_at": "Γ", "band_gap_with_spin_orbit_eV": 2.57, "least_direct_gap_with_spin_orbit_eV": 2.7}, "ground_state": {"method": "r²SCAN", "program": "dft", "energy_above_hull_meV_per_atom": 0, "band_gap_eV": 1.6, "band_gap_with_spin_orbit_eV": 1.62, "magnetic_order": "none"}, "run_times": {"this_property": ["HSE06 single point with band energies, 2 runs (12 atoms): 10 s (63 k-points, bands at 6 k-points) and 10 s (3×3×3 k-mesh, bands at 1 k-point) on 16 vCPUs (AMD EPYC).", "HSE06+SOC single point with band energies (12 atoms, 3×3×3 k-mesh, bands at 1 k-point): 36 s on 16 vCPUs (AMD EPYC).", "Together these used 15 vCPU-minutes."]}}